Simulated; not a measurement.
{"formula": "ZrNiBi", "space_group": "Pmma", "property": "relaxed structure and formation energy", "method": {"name": "r²SCAN+rVV10", "program": "dft", "known_error": "On layered crystals in our tests, it missed measured formation enthalpies by 0.08 eV per atom and volumes by 1.9% on average. Its competing phases and elements may have used any of our builds. Put on one zero, their energies agreed within 0.13 meV per atom in nine of ten, but about one magnetic run in fifty ended in another state."}, "notes": ["A learned potential took the relaxation's first steps, and DFT finished it. No distortion of lower symmetry was looked for, except any that an order of spins or orbitals brings, so the crystal may be unstable against one.", "The values with spin–orbit coupling rest on a further run, with no atom moved. All the others leave it out.", "The hull is built from a list of measured and predicted phases of these elements, in the same method. Most of those were relaxed by a learned potential and then loosely by DFT, which in a few left the potential's cell as it was.", "In our tests the cohesive energies of 22 transition metals missed by 0.4 eV per atom on average, and a compound carries its elements' errors in proportion.", "Without spin–orbit coupling, which lowers free atoms of Tl, Pb, Bi and Po, the cohesive energy is too high.", "The states at the Fermi level are averaged over about 0.1 eV."], "caution": "Some of these results are doubtful; see the notes after them.", "values": {"formation_energy_eV_per_atom": -0.413, "energy_above_hull_meV_per_atom": 54, "cohesive_energy_eV_per_atom": 4.89, "band_gap_eV": 0.0, "states_at_fermi_level_per_eV_per_atom": 0.53, "unenhanced_sommerfeld_coefficient_mJ_per_K2_per_mol_of_atoms": 1.25, "density_g_per_cm3": 8.99, "volume_Å3_per_atom": 22.1, "magnetic_order": "none", "formation_energy_with_spin_orbit_eV_per_atom": -0.403, "band_gap_with_spin_orbit_eV": 0.0, "states_at_fermi_level_with_spin_orbit_per_eV_per_atom": 0.51, "dimensions_of_bonding": 2, "is_polar": false, "nearest_neighbours_Å": {"Ni–Ni": 2.44, "Zr–Ni": 2.67, "Ni–Bi": 2.72}, "neighbours": {"Zr": "6 Ni (2 at 2.67 and 4 at 2.70 Å), 4 Bi at 3.27 Å and 2 Zr at 3.27 Å", "Ni": "2 Ni at 2.44 Å, 6 Zr (2 at 2.67 and 4 at 2.70 Å) and 1 Bi at 2.72 Å", "Bi": "1 Ni at 2.72 Å, 4 Zr at 3.27 Å and 2 Bi at 3.27 Å"}, "lowest_mixture_of_other_formulas": [{"formula": "Zr3Ni4Bi4", "space_group": "I-42m", "share_of_atoms": 0.715, "formation_energy_eV_per_atom": -0.447, "structure_is_from": "OQMD"}, {"formula": "Zr5NiBi3", "space_group": "P6_3/mcm", "share_of_atoms": 0.22, "formation_energy_eV_per_atom": -0.539, "structure_is_by_analogy": true}, {"formula": "ZrNi3", "space_group": "P6_3/mmc", "share_of_atoms": 0.065, "formation_energy_eV_per_atom": -0.443, "structure_is_from": "the Materials Project"}], "energy_above_that_mixture_meV_per_atom": 54}, "structure": {"cell": {"a": 4.036, "b": 3.272, "c": 10.043}, "sites": [["Zr", "2e", 0.25, 0, 0.1415], ["Ni", "2f", 0.25, 0.5, 0.9316], ["Bi", "2f", 0.25, 0.5, 0.6607]], "relaxed_in": "r²SCAN+rVV10", "before_relaxation": {"source": "a calculated one from the Alexandria database", "space_group": "Pmma", "cell": {"a": 4.01, "b": 3.354, "c": 10.159}, "sites": [["Zr", "2e", 0.25, 0, 0.1411], ["Ni", "2f", 0.25, 0.5, 0.9304], ["Bi", "2f", 0.25, 0.5, 0.6592]]}}, "notes_on_the_results": {"notes": ["In a separate calculation of its elastic constants at 0 K, a strain lowered the structure's energy, so it came out mechanically unstable. These values are for it undistorted.", "The strongest bonds, judged by their lengths, form layers, and the shortest contact between those is Bi–Bi at 3.81 Å.", "The formation energy is relative to ω-Zr (lower in r²SCAN+rVV10 than its usual form), ferromagnetic fcc Ni and rhombohedral Bi.", "Learned potentials relaxed some other structures of this formula and put them higher, and DFT didn't calculate them, so one may still be lower. The nearest are in space groups F-43m and Pnma, and are estimated to lie about 40 and 90 meV per atom higher.", "The relaxed crystal is itself among the listed phases, one from Alexandria.", "No lower state came from starting with parallel or opposed spins."]}, "run_times": {"relaxation_and_ground_state": ["The learned potential PET-OMat, first guess at the structure, which DFT may not use (6 atoms): 11 s on 4 vCPUs (Intel Xeon).", "r²SCAN+rVV10 single point, 9 runs (6 atoms): from 11 s (72 k-points, spin-polarised) to 26 s (252 k-points, spin-polarised, light settings) on 4 vCPUs (Intel Xeon), summing to 2.2 min.", "r²SCAN+rVV10 single point, 4 runs (12 atoms, spin-polarised, light settings): from 5 s (120 k-points) to 9 s (126 k-points) on 16 vCPUs, summing to 29 s.", "r²SCAN+rVV10 relaxation, 2 runs (6 atoms): 5 s (288 k-points, 7 steps) and 9 s (672 k-points, 6 steps) on 16 vCPUs (AMD EPYC).", "r²SCAN+rVV10 single point with band energies (6 atoms, 324 k-points, bands at 303 k-points): 8 s on 16 vCPUs (Intel Xeon).", "r²SCAN+rVV10 single point with density of states (6 atoms, 120 k-points, 960-point k-mesh for the density of states): 24 s on 4 vCPUs (Intel Xeon).", "r²SCAN+rVV10+SOC single point with density of states (6 atoms, 120 k-points, 960-point k-mesh for the density of states): 32 s on 16 vCPUs (Intel Xeon).", "Together these used 33 vCPU-minutes."]}}